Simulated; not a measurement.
{"stack_from_the_bottom_up": "Rh(111) | 7 atomic planes of N-terminated rock-salt TaN(111) | Rh(111)", "subject": "The electrical resistance and the adhesion of a thin crystalline layer between two conductors, as at the floor of a via in a chip's wiring.", "series": ["Conductors on both sides of 7 atomic planes of N-terminated rock-salt TaN(111) (what changes is the conductor, and with it the match of the lattices)", "Liners between two crystals of Rh(111) (what changes is the liner, which is one sheet, a film of about 1 nm, or a few such films)"], "method": {"structure": "Plane-wave PAW r²SCAN in our DFT code, at 0 K, with a smooth cutoff centred on 510 eV and no spin–orbit coupling. The slab has 61 atoms and 25 Å², with vacuum beyond it and a dipole correction. Its crystals share one plane lattice, at which each bulk was relaxed along the normal. Each lead's outer planes keep that bulk's spacing, and the upper ones move as one block. The rest was relaxed with 28 k-points in the plane and 0.2 eV of Gaussian smearing, without spin.", "search": "The search had two stages. In the first, the learned potentials PET-MAD-XS and PET-MAD tried 360 relaxations and short anneals. Those varied each crystal's translation and twin, and the number of each lead's atoms at its face (by whole formula units), which come from or go to its bulk. They kept only unmixed forms whose crystals stayed near their sites beneath their outermost atoms, and there was none, so r²SCAN relaxed the crystals as they were cut, in one twin. But this face of TaN can rebuild, so in the second stage it relaxed 12 starts that were made by a fixed rule. Under a perfect face of the conductor, one Ta atom of the outer plane, or about a third, two thirds or all of them, were lifted 1.9 Å, through the N plane. In another start that N plane was slipped sideways. Each was done at both of the film's faces. One more Ta was lifted in the first stage's lowest form, and in the second's for as long as that gained. A face that then had several out was tried with one fewer and with none. A slip that ended low was tried with the first stage's other counts of atoms too. On the relaxations' k-points the second stage's lowest ended 0.94 J/m² (49% of the least work that is given) under the first's, and the lowest on finer k-points is given. No relaxed form had whole crystals, to compare. Each of those starts had one translation and twin, so a lower form may well exist, and no barrier to rebuilding was calculated. The quoted tests of the search, the relaxed depth and the occupations don't cover a rebuilt form such as this one. The faces' cuts, their orientation and the repeat were chosen, and no deeper mixing or reaction was tried.", "resistance": "Landauer transmission at zero bias between two semi-infinite perfect crystals, from plane-wave PAW DFT in our DFT code, in r²SCAN, PBEsol and LAK (the meta-GGA of Lebeda, Aschebrock and Kümmel), all on one structure. The junction's potential comes from a slab of 101 atoms, with about 15 Å or more of each crystal, k-points that span 38 Å or more, a Gaussian smearing of 0.1 eV and no search for lower electronic states. Each crystal's potential comes from a bulk run of its own. The plane waves fade out smoothly around 510 eV in r²SCAN, 480 eV in PBEsol and 570 eV in LAK. The conductance per area, G, is averaged over the electrons' energies at 300 K, with the atoms at rest, and is summed over 202 inequivalent k-points in r²SCAN, on a fixed mesh of 20×20. With G₁ and G₂ the perfect crystals' ballistic conductances, the specific resistance is 1/G − (1/G₁ + 1/G₂)/2, a formula that takes the arriving electrons' directions to be randomised. 1 fΩ m² is 10⁻¹⁵ Ω m².", "adhesion": "The work of adhesion parts two materials. A bare lead is left with a perfect, pure face, for which any atoms come from or go to its bulk, and a film stays on its other side. The film's lower face was relaxed bare both from its form in the stack and with its outer three planes put back on their sites. The first ended 0.90 J/m² (46% of that work) higher, and the second is used. The film's upper face was relaxed bare both from its form in the stack and with its outer three planes put back on their sites. The first ended 0.93 J/m² (48% of that work) higher, and the second is used. Each half keeps the stack's plane lattice, and was shaken and relaxed by r²SCAN, with no search for reconstructions. The energies are single points with 66 k-points and 0.15 eV of smearing, extrapolated to none, each with a search for lower electronic states, which tries other magnetic orders in r²SCAN only. PBEsol and RPBE use r²SCAN's structures, scaled evenly to their own mean volume of the two leads."}, "checks_and_errors": {"resistance": "This method missed its lab check. On sharp joins of 27 pairs of elemental metals, the main method differed from the resistances measured in cold, mostly sputtered multilayers by a factor of 1.8 on average, with 16 too high, and several off by over threefold. A magnet counted by a quarter of the sum of its two spins' resistances. Without the 4 pairs that mix most in those samples the mean factor was 1.6. Where two pairs' measurements differ by over 75%, it ordered them rightly 83% of the time. Through a layer of h-BN it was many orders of magnitude under the one measurement, whose transferred sheet may not have been in clean contact. We found no usable measurement for a conducting liner, a residue or a compound's join. As a second code, SIESTA with TBtrans repeated 88 of our smaller junctions in PBEsol, on the same structures and by the same formula. Of those, 53 had a liner or residue, and 81 were drawn at random. It gave no result on 2 more. It hadn't finished 2 more. Our DFT code's whole resistance differed from SIESTA's by a median 1.9%, and by at most 17%.", "adhesion": "Works of adhesion missed our lab check, on 12 similar pairs, nearly all with Cu. Clean cells at 0 K differed from the measurements, most of which were made hot, by 99% of their size on average (10 too high).", "our_tests_of_these_stacks": "In 12 stacks, longer leads with refined k-points moved the resistance by under 4%, but by 9% through graphene. In eight, denser k-points moved the work by under 1%. Relaxing 4 Å more of each lead moved the work by up to 3%, and the resistance by up to 4% in six joins and by 5, 9 and 21% through three crystalline films. In 11 such stacks drawn at random, a search of twice the effort from another seed found a form over 0.01 J/m² lower once, by 0.08 J/m². The match matters more: Mo(001) | TiN(001) | Mo(001) had about three times the resistance and twice the adhesion with Mo[100] along TiN[110], atom for atom, as with their cube axes aligned, at 8:9 cells.", "limits": "The film has no vacancies or grain boundaries, and its atoms are at rest, so it lacks a real film's own resistivity, and its resistance needn't rise with its thickness. A real liner is often amorphous, off its formula or oxidised. A small repeat has no widely spaced misfit dislocations, and fixes the crystals' orientation and strain. Against most of our conductors the main method rebuilds this face of TaN, which can raise the resistance severalfold or more, while PBEsol often prefers it whole. A real interface needn't reach its lowest form, so the values are only a rough guide to one."}, "layers_in_r²SCAN": {"lower Rh": {"crystal": "fcc", "surface_cells": 4, "principal_strains_in_the_plane_percent": [0.1, 0.1], "strain_along_the_normal_percent": 0.0}, "TaN": {"crystal": "rock salt", "surface_cells": 3, "principal_strains_in_the_plane_percent": [-0.1, -0.1], "height_from_its_lowest_atom_to_its_highest_A": 8.95, "mean_and_largest_distance_of_an_atom_from_its_crystal's_site_A": [0.56, 1.94], "least_angle_between_its_closest_rows_of_metal_atoms_and_those_of_the_crystal_below_deg": 30}, "upper Rh": {"crystal": "fcc", "surface_cells": 4, "principal_strains_in_the_plane_percent": [0.1, 0.1], "strain_along_the_normal_percent": 0.0, "least_angle_between_its_closest_rows_of_metal_atoms_and_those_of_the_crystal_below_deg": 30, "orientation": "the lower lead's"}, "atoms_added_to_the_lower_and_the_upper_lead's_perfect_face": [0, 0]}, "resistance": {"by_method": {"r²SCAN": {"specific_resistance_fOhm_m2": 17.6, "conductance_per_fOhm_m2": 0.0553, "perfect_crystal's_ballistic_conductance_per_fOhm_m2": 2.21, "percent_of_channels_reflected": 97.5, "change_in_the_resistance_on_every_other_k_point_percent": -0.4}, "PBEsol": {"specific_resistance_fOhm_m2": 15.7, "conductance_per_fOhm_m2": 0.06188, "perfect_crystal's_ballistic_conductance_per_fOhm_m2": 2.21, "percent_of_channels_reflected": 97.2, "change_in_the_resistance_on_every_other_k_point_percent": -1.5}, "LAK": {"specific_resistance_fOhm_m2": 19.6, "conductance_per_fOhm_m2": 0.04977, "perfect_crystal's_ballistic_conductance_per_fOhm_m2": 2.23, "percent_of_channels_reflected": 97.8, "change_in_the_resistance_on_every_other_k_point_percent": 1.0}}, "range_across_methods_as_percent_of_their_mean": 22.3, "what_it_adds_to_a_via_of_10_by_10_nm_in_r²SCAN_ohm": 176}, "adhesion": {"lower Rh | TaN": {"work_of_adhesion_J_m2": {"r²SCAN": 1.96, "PBEsol": 1.37, "RPBE": 1.36}, "work_functions_of_the_parted_faces_in_r²SCAN_eV": {"lower half": 5.14, "upper half": 5.42}}, "TaN | upper Rh": {"work_of_adhesion_J_m2": {"r²SCAN": 1.94, "PBEsol": 1.4, "RPBE": 1.36}, "work_functions_of_the_parted_faces_in_r²SCAN_eV": {"lower half": 5.56, "upper half": 5.14}}}, "with_copper_for_comparison": {"Cu(111) | 7 atomic planes of N-terminated rock-salt TaN(111) | Cu(111)": {"specific_resistance_fOhm_m2": {"r²SCAN": 22.6, "PBEsol": 15.2, "LAK": 30.4}, "least_work_of_adhesion_J_m2": {"r²SCAN": 1.38, "PBEsol": 1.23, "RPBE": 0.7}, "notes": ["Its TaN's face is rebuilt, and its lowest whole form has 5.77 fΩ m² in r²SCAN.", "In r²SCAN a form that is only 0.026 J/m² higher has 0.23 times this resistance, so the value hangs on which of them forms.", "In r²SCAN its transmission changes by a factor of 1.6 within 0.1 eV of the Fermi level, so its resistance may be sensitive to the smearing and the functional."]}}, "bonds_and_charges_in_r²SCAN": {"lower Rh | TaN": {"their_ranges_of_heights_A": [0.12, 0.9], "pairs_of_the_two_materials": {"Rh-N": {"shortest_A": 3.18}, "Rh-Ta": {"shortest_A": 2.67, "within_3.44_A": {"per_nm2": 24.0, "mean_A": 2.68}}}, "atoms_at_the_interface": {"lower Rh": {"Rh": {"atoms": 4, "mean_bader_charge_e": -0.32, "mean_hirshfeld_moment_muB": -0.02}}, "TaN": {"N": {"atoms": 3, "mean_bader_charge_e": -1.57, "mean_hirshfeld_moment_muB": 0.0}, "Ta": {"atoms": 2, "mean_bader_charge_e": 2.18, "mean_hirshfeld_moment_muB": 0.0}}}}, "TaN | upper Rh": {"their_ranges_of_heights_A": [0.9, 0.12], "pairs_of_the_two_materials": {"N-Rh": {"shortest_A": 3.18}, "Ta-Rh": {"shortest_A": 2.67, "within_3.44_A": {"per_nm2": 24.0, "mean_A": 2.68}}}, "atoms_at_the_interface": {"TaN": {"Ta": {"atoms": 2, "mean_bader_charge_e": 2.18, "mean_hirshfeld_moment_muB": 0.0}, "N": {"atoms": 3, "mean_bader_charge_e": -1.57, "mean_hirshfeld_moment_muB": 0.0}}, "upper Rh": {"Rh": {"atoms": 4, "mean_bader_charge_e": -0.32, "mean_hirshfeld_moment_muB": -0.02}}}}, "the leads' deeper relaxed planes": {"lower Rh": {"Rh": {"atoms": 8, "mean_bader_charge_e": 0.0, "mean_hirshfeld_moment_muB": -0.07}}, "upper Rh": {"Rh": {"atoms": 8, "mean_bader_charge_e": 0.0, "mean_hirshfeld_moment_muB": -0.07}}}, "net_bader_charge_e_per_nm2": {"lower Rh": -5.1, "TaN": 10.1, "upper Rh": -5.1}}, "notes": ["In r²SCAN its transmission changes by a factor of 7.3 within 0.1 eV of the Fermi level, so its resistance may be sensitive to the smearing and the functional.", "At the TaN's face with the lower Rh, 2 of the outer plane's 3 Ta atoms in a repeat lie 1.9 Å out from their sites, beyond the outer N plane's mean height. So that face is N-terminated only as it was cut. Beneath that N plane, one level of the TaN is crossed by only 3 Ta–N bonds under 2.6 Å, for the crystal's 9.", "At the TaN's face with the upper Rh, 2 of the outer plane's 3 Ta atoms in a repeat lie 1.9 Å out from their sites, beyond the outer N plane's mean height. So that face is N-terminated only as it was cut. Beneath that N plane, one level of the TaN is crossed by only 3 Ta–N bonds under 2.6 Å, for the crystal's 9.", "The TaN is partly rebuilt, with its atoms 0.6 Å from its crystal's sites on average, and up to 1.9 Å.", "Its work is counted to the lower of two forms of the bare TaN, rebuilt or as cut, and so needn't be that of a quick cleavage. No cut within the TaN was tried, though one through its thinned Ta plane may well be weaker.", "The TaN's first layer, whose spacing and charges are given, takes in any Ta that lies as far out as some of its N.", "r²SCAN found moments of up to 0.4 μB in the stack, 0.4 μB in the lower half of cut 1, 0.3 μB in the upper half of cut 1, 0.4 μB in the lower half of cut 2 and 0.4 μB in the upper half of cut 2, counting the slab's far faces. The other methods' single points lost them, so those moments may be an artefact of r²SCAN."], "structure": {"about": "The relaxed slab. Its first 8 atoms and its next 8 are perfect crystal, which the lower and the upper lead continue.", "cell_A": [[5.3783, 0.0, 0.0], [-2.6892, 4.6578, 0.0], [0.0, 0.0, 45.0]], "atoms_A": [["Rh", 3.81, 0.077, 8.639], ["Rh", 2.465, 2.406, 8.639], ["Rh", 1.12, 0.077, 8.639], ["Rh", -0.224, 2.406, 8.639], ["Rh", 2.465, 0.853, 6.445], ["Rh", 1.12, 3.183, 6.445], ["Rh", -0.224, 0.853, 6.445], ["Rh", -1.569, 3.183, 6.445], ["Rh", 0.749, 4.106, 35.193], ["Rh", 2.093, 1.777, 35.193], ["Rh", -1.941, 4.106, 35.193], ["Rh", -0.596, 1.777, 35.193], ["Rh", 2.093, 3.33, 37.386], ["Rh", 3.438, 1.001, 37.386], ["Rh", -0.596, 3.33, 37.386], ["Rh", 0.748, 1.001, 37.386], ["N", 4.262, 0.876, 18.337], ["N", 1.532, 2.402, 18.31], ["N", -1.109, 3.933, 18.31], ["Ta", 2.456, 3.967, 17.47], ["Ta", 2.47, 0.855, 17.44], ["Ta", -0.207, 2.446, 19.255], ["N", 0.6, 0.931, 20.853], ["N", 3.46, 2.386, 20.853], ["N", 0.564, 3.779, 20.725], ["Ta", -1.26, 3.83, 22.077], ["Ta", 4.117, 0.617, 21.57], ["Ta", 1.52, 2.224, 22.075], ["N", 2.558, 0.754, 22.987], ["N", -0.109, 2.613, 23.132], ["N", 2.327, 3.992, 22.987], ["Ta", 0.75, 4.098, 24.576], ["Ta", 0.746, 0.995, 26.392], ["Ta", 3.443, 2.543, 26.362], ["N", 4.324, 0.968, 25.496], ["N", 1.633, 2.572, 25.524], ["N", -1.013, 4.105, 25.524], ["Rh", -0.224, 2.411, 15.152], ["Rh", 1.107, 0.085, 15.269], ["Rh", 2.474, 2.418, 15.269], ["Rh", 3.812, 0.069, 15.275], ["Rh", -1.56, 3.183, 13.007], ["Rh", -0.222, 0.865, 13.005], ["Rh", 1.114, 3.183, 13.006], ["Rh", 2.467, 0.859, 12.987], ["Rh", 2.467, 3.959, 10.83], ["Rh", 3.812, 1.631, 10.8], ["Rh", -0.222, 3.96, 10.802], ["Rh", 1.121, 1.631, 10.8], ["Rh", -0.598, 1.784, 28.557], ["Rh", -1.95, 4.094, 28.564], ["Rh", 2.107, 1.769, 28.565], ["Rh", 0.748, 4.101, 28.681], ["Rh", 0.746, 0.995, 30.845], ["Rh", -0.59, 3.329, 30.827], ["Rh", 3.435, 0.989, 30.827], ["Rh", 2.084, 3.329, 30.825], ["Rh", 2.093, 0.224, 33.032], ["Rh", 0.747, 2.553, 33.03], ["Rh", 4.781, 0.224, 33.031], ["Rh", 3.436, 2.553, 33.002]]}, "run_times": ["r²SCAN relaxation of a bulk crystal, in our DFT code, 2 runs (1 to 2 atoms): 6 s each on 8 vCPUs (AMD EPYC).", "r²SCAN relaxation of the bulk crystals on their common plane lattice, in our DFT code (2 atoms): 24 s on 16 vCPUs (AMD EPYC).", "search for the stack's forms with the learned potentials PET-MAD-XS and PET-MAD, 2 runs (61 atoms): 462 to 483 s each on 16 vCPUs (AMD EPYC).", "r²SCAN relaxation of the stack, in our DFT code, 13 runs (61 atoms): 33 to 112 s each on one H100.", "r²SCAN single point, in our DFT code, in which at least one calculation stopped for want of memory: 731 s on 16 vCPUs (AMD EPYC).", "r²SCAN single point, in our DFT code (61 atoms): 151 s on one H100.", "r²SCAN relaxation of one of the parted halves, in our DFT code, 4 runs (41 atoms): 16 to 30 s each on one H100.", "r²SCAN relaxation of one of the parted halves, in our DFT code, 2 runs (20 atoms): 48 to 66 s each on 16 vCPUs (AMD EPYC).", "r²SCAN single point, in our DFT code, 4 runs (20 to 41 atoms): 649 to 1,569 s each on 16 vCPUs (AMD EPYC).", "PBEsol relaxation of a bulk crystal, in our DFT code (1 atoms): 5 s on 8 vCPUs (AMD EPYC).", "PBEsol single point, in our DFT code, 5 runs (20 to 61 atoms): 76 to 580 s each on 16 vCPUs (AMD EPYC, Intel Xeon).", "RPBE relaxation of a bulk crystal, in our DFT code (1 atoms): 5 s on 8 vCPUs (AMD EPYC).", "RPBE single point, in our DFT code, 5 runs (20 to 61 atoms): 249 to 2,821 s each on 16 vCPUs (Intel Xeon, Intel Xeon 6975P-C).", "r²SCAN transmission in our DFT code (101 atoms): 52 s on one H100.", "PBEsol transmission in our DFT code (101 atoms): 49 s on one H100.", "LAK transmission in our DFT code (101 atoms): 69 s on one H100."]}